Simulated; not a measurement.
{"defect": "a dangling bond on In, backed by two P and one O", "passivant": "F", "place": "0.4 Å into the InP from interface 1, the upper cation-terminated (001) face of InP under Al₂O₃", "stack": "Al₂O₃ on In-terminated InP(001)", "series": ["one dangling bond's passivants (at H114, a dangling bond on In, backed by two P and one O) in a stack of Al₂O₃ on In-terminated InP(001), by the passivant", "F on the dangling bonds in a stack of Al₂O₃ on In-terminated InP(001)"], "model": "The clean cell has 262 atoms and is 11.8 × 11.8 Å in the plane. It repeats 19 Å of InP and 13 Å of amorphous Al₂O₃, with no vacuum. The cell is a periodic stack of 19 Å of InP(001), at its own r²SCAN lattice in the plane, and 13 Å of amorphous Al₂O₃, of about 3.2 g/cm³. The channel's two faces have 34 In–O and 2 In–H bonds. The film has just enough oxygen to close every shell. The learned potentials NEP89 and PET-MAD melted the film and cooled it over about 140 ps, with restraints that kept the faces' chosen bonds, the layers and a small dipole, and kept it from crystallising. It was chosen from several such quenches for a clean gap and a weak field in the channel, in r²SCAN, as Al₂O₃ on cation-terminated In₀.₅Ga₀.₅As(001), whose elements were then changed. r²SCAN made and undid 12 defects in it, to let it settle, and relaxed its atoms and its period. A real interface has many local structures, and this is only one model. The disorder of so small a cell leaves a built-in field of about 0.5 V/nm in the film, in HSE06, which shifts its levels with depth.", "method": "Plane-wave PAW DFT in our DFT code, with waves that fade out about a cutoff of 510 eV and end at 561, the one k-point (¼, ¼, ¼) and 0.01 eV of Gaussian smearing. The meta-GGA r²SCAN and the screened hybrid HSE06 each relaxed all the atoms, at a fixed lattice. The learned potential PET-MAD, which knows no charge, relaxed 9 starts of the bare defect and 40 with the passivant, and proposed their forms. Rough neutral single points, and then the relaxed states' orbitals, suggested which charges could be stable with the Fermi level between about -1.6 and 2.9 eV on HSE06's scale below. No charge past ±4 was tried, nor past ±2 in a cell that differs from the clean one only by an O atom or an added H. r²SCAN relaxed the likeliest forms, and any that were built by rule, with the charge +1, 0 or −1 when bare and +2, +1, 0, −1 or −2 with the passivant. In each charge that the passivated one held, it also relaxed any new form among the lowest two that another learned potential found from those forms and 32 or more distortions. For the passivated defect that search had two rounds, whose starts and forms are counted together, repeats included. The second had more and other distortions, and handed up to twice as many forms to r²SCAN. HSE06 relaxed the lowest of them, and further starts. Each charge's lowest state was then solved again with a free spin and a search for lower electronic states. A charge counts only if it stays at the defect, and its periodic images are removed by this study's own solution of Komsa and Pasquarello's model for layered dielectrics. The single points are only of the charges that HSE06 holds. So small a cell can't show a shallow level. A layer's band edges are calculated apart, in the same functional on a k-mesh, and lined up by the potential at its inner atoms. They are the bulk material's, and lack a thin layer's confinement, though a monolayer's are those of the lone sheet. A crystal's have r²SCAN's shift from spin–orbit coupling, which nothing else has, and a glass's lie in the tails of its bands. No energy has vibrations or temperature.", "known_errors": "Against 10 measured activation energies of H₂'s reaction with dangling bonds and of the H's loss, with zero-point terms, HSE06 was 0.35 eV off on average (16% of their size). That missed our marks, but beat predicting no change between like cases. The others' mean misses were: HISS 0.36 eV (17%), r²SCAN 0.39 eV (18%). At the Si and Ge of a channel, its barriers counted from H₂ in the gas were on average 0.33 eV too low (21%), and its energies to free an H atom 0.48 eV too high (18%). Some of the measured barriers count from H₂ dissolved in the oxide, which could move that first error by 0.1 eV (6%) either way. Those are all in Si, SiGe, SiC or SiO₂, and no other material's, passivant's or step's energy was checked. r²SCAN's anharmonic X–H stretches were on average 2.6% from 12 measured ones, some of them on free surfaces. That failed our check, as it did no better between like cases than predicting no change. Against 10 measured levels of dangling bonds at Si and SiC under SiO₂, HSE06 was 0.58 eV off on average (28% of the gap). That failed our check, as it did no better between like cases than predicting no change. On Si its +1/0 levels were on average 0.31 eV too low (28%), and its 0/−1 levels 0.13 eV too high (12%). On SiC those of a C adatom over a second-layer C, which may not be the measured centre, were 2.01 eV too high (62%). Against 46 measured levels of main-group defects in bulk crystals, placed in the middle of such stacks' channels, HSE06 gave a value for 43, and was 0.13 eV off on average (7% of the gap). That missed our marks, but beat predicting no change between like cases. Against 24 measured levels of transition metals placed likewise, HSE06 was 0.18 eV off on average (13% of the gap). That passed our check. Against 9 measured levels in insulators, which are less surely assigned, HSE06 gave a value for 7, and was 0.54 eV off on average (8% of the insulator's calculated gap), mostly too low. That missed our marks, but beat predicting no change between like cases. Against 36 measured valence offsets at insulators, HSE06 was 0.73 eV off on average (36% of their size), mostly too low. That missed our marks, but beat predicting no change between like cases. HSE06's isotropic hyperfine couplings were a median of 22% from 9 measured ones. That missed our marks, but beat predicting no change between like cases. This stack's HSE06 barrier for electrons from the valence edge of InP into amorphous Al₂O₃, as a mean over its interfaces, is 0.16 eV (4%) over the median of 2 laboratories' measurements, which span 0.6 eV. A 4×4 k-mesh moved r²SCAN's formation energies of seven defects by up to 0.03 eV (about 1%) in a stack on Si that is 12 Å wide, and a Si vacancy's by 0.18 eV (about 5%) in one of 11 Å. The search for forms had one round unless the method says two, and it can miss a lower one, above all in a glass. After one round, a harder search put some charge over 0.1 eV lower in r²SCAN in 18 of 70 random defects, by 0.55 eV on average (19% of those formation energies) and up to 1.3. After two, a third round did so in 8 of 50 others, by 0.47 eV on average (23% of those formation energies) and up to 1.0. A state with fewer than two unpaired electrons had our DFT code's light search for lower electronic states, and its standard one lowered none of 180 such states. In 139 defects, VASP's r²SCAN levels on the same structures differed by 0.02 eV on average (0.8% of the first layer's HSE06 gap). In 73 cases drawn at random, a wider search from another seed found a passivated form over 0.1 eV lower in r²SCAN for 21, by up to 3.44 eV (74% of its binding energy). In 69 cases, VASP's r²SCAN binding energy on the same structures differed by 0.03 eV on average (0.5%).", "notes": ["The stack was built round an H atom at this site, so a larger passivant may have less room than one that was there as the insulator grew.", "In each charge the search preferred forms in which the passivant stays as a cap on that atom. One with other bonds can be lower.", "In HSE06 the passivant isn't only a cap, as it also bonds to other atoms: in charge 0, In99. Such a charge's energies aren't those of one bond.", "The lone interstitial: In HSE06's charge +1 it brings the new bonds P42–F263 and In53–F263. In HSE06's charge −1 it brings the new bonds In67–F263 and In70–F263.", "Bare: In HSE06's charge +1 the stack has rebonded well beyond the defect, and an atom over 5 Å away has moved by over 1 Å. Its energy and levels include that rearrangement.", "Bare: At a level outside the gap of InP, one of the two charges would in time give its carrier to those bands. It stays at the defect here, since this thin cell's gap is wider or its own atoms hold it.", "With the passivant: Other charges were tried only in r²SCAN, which gave none that HSE06 took up. This cell can't show a shallow level."], "conventions": "Edges, levels and orbitals count from each functional's own valence edge of InP, where that layer comes nearest to the bare defect, though a lone interstitial inside that layer counts from the edge at its own place. A built-in field makes that edge vary with depth, which moves any energy that changes the charge. A binding energy is what it takes to remove the passivant, and a reaction energy is negative where passivation gives energy off. An energy at an edge or at mid-gap has the Fermi level there in InP, and each defect in its lowest held charge. Atoms keep their numbers in the clean stack, added ones follow those, and z runs across the layers. Each near atom is at its periodic image nearest the defect, so a bond may cross the cell's edge. An IAO charge is an atom's charge in our DFT code's intrinsic atomic orbitals.", "band_edges_eV": {"HSE06": {"InP": {"valence": 0.0, "conduction": 1.32}, "amorphous Al₂O₃": {"valence": -1.72, "conduction": 3.72}}, "HISS": {"InP": {"valence": 0.0, "conduction": 1.7}, "amorphous Al₂O₃": {"valence": -2.18, "conduction": 4.32}}, "TASK": {"InP": {"valence": 0.0, "conduction": 1.78}, "amorphous Al₂O₃": {"valence": -1.25, "conduction": 4.87}}, "r²SCAN": {"InP": {"valence": 0.0, "conduction": 1.0}, "amorphous Al₂O₃": {"valence": -1.15, "conduction": 3.22}}, "G₀W₀ from HSE06, in the bulk crystal, on HSE06's scale, with no like correction to the defect's levels": {"known_error": "G₀W₀'s edges aren't shown to be better than the hybrids'. It has no vertex terms or vibrations, its gap of Si is 1.41 eV, or 26% over the 1.12 measured at room temperature, and a start from r²SCAN made seven crystals' gaps 6 to 15% narrower.", "InP": {"valence": -0.57, "conduction": 0.9}}}, "binding_energy_eV": {"against a free F atom": {"with both in charge 0": {"HSE06": 5.07, "HISS": 5.18, "r²SCAN": 5.31}, "at the valence edge": {"HSE06": 3.75, "HISS": 3.69, "r²SCAN": 4.32}, "at mid-gap": {"HSE06": 4.42, "HISS": 4.54, "r²SCAN": 4.83}, "at the conduction edge": {"HSE06": 5.07, "HISS": 5.18, "r²SCAN": 5.31}}, "against interstitial F, as found at one place 9.1 Å into the InP": {"at the conduction edge, where HSE06 gives that the charge −1": {"r²SCAN": 1.35}}}, "reaction_energy_at_mid-gap_eV": {"exchanging atoms with F₂ molecules": {"HSE06": -3.64, "HISS": -3.89, "r²SCAN": -3.97}}, "effect on the gap of InP": {"bare, it has a deep level in the gap; with the passivant, it is neutral across the gap": ["HSE06", "HISS", "r²SCAN"]}, "lowest_held_charges_as_the_Fermi_level_rises_through_that_gap": {"bare": {"HSE06": ["+1", "0"], "HISS": ["+1", "0"], "TASK": ["+1", "0", "−1"], "r²SCAN": ["+1", "0"]}, "passivated": {"HSE06": ["0"], "HISS": ["0"], "r²SCAN": ["0"]}}, "charge_transition_levels_eV": {"bare": {"0/−1": {"HSE06": 1.44, "HISS": 1.72, "TASK": 1.39, "r²SCAN": 1.17}}, "passivated": "No deep level was found."}, "agreement_of_the_functionals": {"spread_of_the_binding_energy_at_mid-gap": "0.41 eV, or 9% of HSE06's binding energy", "all_give_the_reaction_with_the_elements_one_sign": true, "all_give_one_effect_on_the_gap": true}, "bare_at_mid-gap_in_HSE06": [{"charge": "+1", "net_spin_moment_mu_B": 0, "atoms": [{"atom": "In102", "bonds_angstrom": {"O108": 2.072, "P94": 2.462, "P93": 2.551}, "bond_angles_degrees": [110.5, 121.4, 124.2], "iao_charge": 0.74, "iao_charge_in_the_clean_stack": 0.58}, {"atom": "P94", "bonds_angstrom": {"In102": 2.462, "In81": 2.561, "In86": 2.586}, "bond_angles_degrees": [90.2, 100.1, 109.5], "iao_charge": -0.36, "iao_charge_in_the_clean_stack": -0.35}, {"atom": "In97", "bonds_angstrom": {"O109": 2.044, "O107": 2.089, "O112": 2.211, "P91": 2.562}, "bond_angles_degrees": [81.3, 96.4, 103.8, 114.3, 116.6, 141.4], "iao_charge": 1.03, "iao_charge_in_the_clean_stack": 0.86}, {"atom": "In99", "bonds_angstrom": {"O105": 2.066, "O111": 2.146, "P89": 2.468, "P96": 2.773}, "bond_angles_degrees": [81.9, 103.3, 106.0, 113.2, 118.3, 134.4], "iao_charge": 0.9, "iao_charge_in_the_clean_stack": 1.0}, {"atom": "O184", "bonds_angstrom": {"Al202": 1.724, "Al143": 1.806, "Al207": 1.85}, "bond_angles_degrees": [88.0, 131.8, 132.0], "iao_charge": -0.91, "iao_charge_in_the_clean_stack": -0.9}, {"atom": "O112", "bonds_angstrom": {"Al180": 1.783, "In100": 2.121, "In97": 2.211}, "bond_angles_degrees": [105.9, 120.6, 126.3], "iao_charge": -0.86, "iao_charge_in_the_clean_stack": -0.88}, {"atom": "Al143", "bonds_angstrom": {"O105": 1.723, "O162": 1.746, "O238": 1.783, "O184": 1.806}, "bond_angles_degrees": [85.5, 94.9, 107.0, 110.3, 118.0, 131.8], "iao_charge": 1.31, "iao_charge_in_the_clean_stack": 1.32}], "new_bonds_angstrom": {"In97–O112": 2.21, "Al143–O184": 1.81}, "broken_bonds_angstrom": {"P94–In97": 3.37, "In99–O184": 3.08, "O112–Al143": 2.78}, "largest_move_of_a_host_atom_angstrom": {"within 5 Å": 0.6, "beyond": 1.04}, "localised_orbitals": [{"eV": 2.22, "spin": "both", "filling": 0.0, "share_on_the_near_atoms": 0.56, "largest_shares": {"In102": 0.24, "P93": 0.05, "In85": 0.04, "In86": 0.04}}], "included_correction_for_periodic_images_eV": 0.06}], "passivated_in_HSE06": [{"charge": "0", "net_spin_moment_mu_B": 0, "atoms": [{"atom": "F263", "bonds_angstrom": {"In102": 2.182, "In99": 2.24}, "bond_angles_degrees": [150.2], "iao_charge": -0.56}, {"atom": "In102", "bonds_angstrom": {"O108": 2.16, "F263": 2.182, "P94": 2.486, "P93": 2.573}, "bond_angles_degrees": [88.3, 99.6, 103.6, 114.5, 124.0, 127.9], "iao_charge": 0.85, "iao_charge_in_the_clean_stack": 0.58}, {"atom": "P94", "bonds_angstrom": {"In102": 2.486, "In86": 2.538, "In81": 2.541}, "bond_angles_degrees": [97.2, 101.1, 104.2], "iao_charge": -0.39, "iao_charge_in_the_clean_stack": -0.35}, {"atom": "In97", "bonds_angstrom": {"O109": 2.051, "O107": 2.087, "O112": 2.208, "P91": 2.553}, "bond_angles_degrees": [81.1, 96.0, 104.1, 114.0, 118.7, 139.7], "iao_charge": 1.03, "iao_charge_in_the_clean_stack": 0.86}, {"atom": "In99", "bonds_angstrom": {"O111": 2.167, "O105": 2.192, "F263": 2.24, "P89": 2.51, "P96": 2.731}, "iao_charge": 0.98, "iao_charge_in_the_clean_stack": 1.0}, {"atom": "O184", "bonds_angstrom": {"Al202": 1.722, "Al143": 1.79, "Al207": 1.845}, "bond_angles_degrees": [88.4, 128.4, 135.0], "iao_charge": -0.91, "iao_charge_in_the_clean_stack": -0.9}, {"atom": "O112", "bonds_angstrom": {"Al180": 1.782, "In100": 2.132, "In97": 2.208}, "bond_angles_degrees": [105.6, 119.9, 129.7], "iao_charge": -0.86, "iao_charge_in_the_clean_stack": -0.88}, {"atom": "Al143", "bonds_angstrom": {"O105": 1.714, "O162": 1.747, "O184": 1.79, "O238": 1.795}, "bond_angles_degrees": [86.2, 95.3, 109.3, 110.9, 118.4, 128.2], "iao_charge": 1.3, "iao_charge_in_the_clean_stack": 1.32}], "new_bonds_angstrom": {"In97–O112": 2.21, "In99–F263": 2.24, "In102–F263": 2.18, "Al143–O184": 1.79}, "broken_bonds_angstrom": {"P94–In97": 3.42, "In99–O184": 3.09, "O112–Al143": 2.9}, "largest_move_of_a_host_atom_angstrom": {"within 5 Å": 0.9, "beyond": 1.07}, "included_correction_for_periodic_images_eV": 0.0, "near_atoms_angstrom": {"F263": [0.65, 0.82, 0.3], "In102": [-0.65, -0.82, -0.3], "P93": [-2.14, 0.89, -1.5], "P94": [1.02, -2.27, -1.45], "O108": [-1.71, -2.2, 0.98], "In99": [2.49, 2.06, -0.02], "O231": [1.89, -1.2, 2.86], "O111": [3.02, 0.97, 1.77], "O182": [-0.98, -0.56, 3.5], "In81": [2.24, -0.68, -3.01], "In88": [-0.63, 2.35, -3.01], "Al241": [-1.55, -2.22, 2.8], "Al147": [0.74, -0.4, 3.98], "Al145": [3.41, -0.75, 2.1], "P96": [0.9, 3.74, -1.47], "O107": [3.86, -1.75, 0.73], "P89": [3.88, 0.82, -1.7], "In86": [-0.6, -3.39, -3.06], "Al202": [2.76, 1.83, 3.28], "In101": [-3.44, -3.33, 0.31], "O109": [2.11, -3.83, 2.16], "O184": [2.22, 3.38, 2.76], "In97": [3.37, -3.77, 0.54], "O105": [3.57, 3.95, 0.28], "Al143": [3.1, 4.59, 1.79], "Al207": [1.28, 4.76, 3.54], "O162": [1.64, 5.55, 1.87], "P91": [3.68, -4.9, -1.73], "O238": [4.53, 4.66, 2.87], "O112": [5.0, -5.15, 1.07], "In100": [5.07, 5.22, -0.5], "Al180": [-5.52, -4.61, 2.18]}}], "higher_forms_with_the_passivant": {"charge 0": {"HSE06": [{"eV_higher": 0.17, "net_spin_moment_mu_B": 0, "new_bonds_angstrom": {"In102–F263": 2.11}}], "r²SCAN": [{"eV_higher": 0.17, "net_spin_moment_mu_B": 0, "new_bonds_angstrom": {"In99–F263": 2.39, "In102–F263": 2.13}}]}}, "charges_tried_and_not_held_with_the_passivant": {"r²SCAN": {"+2": "a hole lay in the stack's own filled states, wholly or in part", "+1": "a hole lay in the stack's own filled states, wholly or in part", "−1": "an electron lay in the stack's own empty states, wholly or in part", "−2": "an electron lay in the stack's own empty states, wholly or in part"}}, "run_times": ["r²SCAN relaxation in our DFT code, 42 runs (261 to 263 atoms): 101 to 1,648 s each on 16 vCPUs (AMD EPYC, Intel Xeon, Intel Xeon 6975P-C).", "search of the defect's forms with the learned potential PET-MAD, 5 runs (261 to 263 atoms): 143 to 404 s each on 16 vCPUs (AMD EPYC, Intel Xeon).", "r²SCAN single point with a search for lower states in our DFT code, 10 runs (261 to 263 atoms): 168 to 933 s each on 16 vCPUs (AMD EPYC, Intel Xeon).", "r²SCAN rough single points on the proposed forms in our DFT code, 9 runs (261 to 263 atoms): 73 to 327 s each on 16 vCPUs (AMD EPYC, AMD EPYC 9755, Intel Xeon, Intel Xeon 6975P-C).", "HSE06 relaxation in our DFT code, 8 runs (262 to 263 atoms): 188 to 951 s each on 32 vCPUs (AMD EPYC, Intel Xeon).", "HSE06 single point with a search for lower states in our DFT code, 2 runs (261 to 262 atoms): 45 to 54 s each on one H200.", "HSE06 relaxation in our DFT code, 3 runs (261 atoms): 19 to 36 s each on one H200.", "HSE06 relaxation in our DFT code, 2 runs (261 atoms): 19 to 31 s each on one H100.", "HSE06 single point with a search for lower states in our DFT code, 2 runs (261 atoms): 50 to 91 s each on one H100.", "HISS single point with a search for lower states in our DFT code, 3 runs (261 to 262 atoms): 61 to 99 s each on one H200.", "HISS single point with a search for lower states in our DFT code (261 atoms): 73 s on one H100.", "TASK single point with a search for lower states in our DFT code, 4 runs (261 to 262 atoms): 163 to 592 s each on 16 vCPUs (AMD EPYC).", "relaxations with a learned potential, and not DFT, 7 runs (262 to 263 atoms): 5 to 13 s each on one shared H100.", "HSE06 single point with a search for lower states in our DFT code, 4 runs (262 to 263 atoms): 778 to 1,712 s each on 32 vCPUs (AMD EPYC, Intel Xeon).", "HISS single point with a search for lower states in our DFT code (262 atoms): 1,148 s on 32 vCPUs (Intel Xeon)."]}